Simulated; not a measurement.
{"formula": "TlMn(BO3)2", "space_group": "P-1", "property": "altermagnetism and spin splitting", "method": {"name": "r²SCAN+U (U = 1.7 eV on Mn)", "program": "dft", "known_error": "Its classing of a given order agreed with a second analysis for all 137 antiferromagnets in our tests, so it is as sure as the calculated order and structure."}, "notes": ["The values leave out spin–orbit coupling.", "The remaining notes are on the crystal's structure and ground state.", "In our tests on oxides, the gap in r²SCAN with a U missed measured ones by 0.5 eV on average, and was about as often too wide as too narrow.", "r²SCAN+U can choose the wrong magnetic order, or give one to a crystal that really has none."], "structure": {"cell": {"a": 4.701, "b": 4.816, "c": 5.767, "alpha": 68.29, "beta": 66.15, "gamma": 62.52}, "sites": [["Tl", "1a", 0, 0, 0], ["Mn", "1h", 0.5, 0.5, 0.5], ["B", "2i", 0.2249, 0.2568, 0.2702], ["O", "2i", 0.0696, 0.4801, 0.7262], ["O", "2i", 0.2569, 0.9677, 0.2516], ["O", "2i", 0.4982, 0.7154, 0.7263]], "relaxed_in": "r²SCAN+U (U = 1.7 eV on Mn)", "starting_structure": "a calculated one from the Alexandria database"}, "values": {"is_altermagnet": false, "largest_spin_moment_within_a_sphere_μB": 3.39}, "ground_state": {"method": "r²SCAN+U", "program": "dft", "energy_above_hull_meV_per_atom": 19, "magnetic_order": "antiferromagnetic"}, "notes_on_the_results": {"notes": ["In the calculated order, spins are parallel out to 4.70 Å, and opposed in all of the Mn–Mn pairs at 4.82 Å and in all at 4.94 Å. The real crystal's pattern can be another.", "It isn't an altermagnet, since a translation takes one spin's atoms to the other's, which makes the two spins' bands the same at every k-point. None of the orders that were searched is one."]}}